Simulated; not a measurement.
{"material": "amorphous SiO₂/largely crystalline HfO₂ with an oxide layer of 50% La and 50% Y", "family": "dipole layers between amorphous silica and largely crystalline hafnia", "design": {"dopant": "Y", "codopant": "La", "share": 50}, "added_cations_1e14_per_cm2": {"La": 3.63, "Y": 3.63}, "method": "Learned potentials made this structure. NEP89 quenched the two films, and PET-MAD relaxed them, and then, with every mass set to 25 u, melted the middle of the stack at 5000 K, held it at 3200 K for 4.5 ps, cooled it to 1400 K in 9 ps and then to 100 K, and relaxed it. r²SCAN at 500 eV (PAW, Γ point, dipole correction) then relaxed it for up to 12 steps, towards 0.12 eV/Å. Atoms tagged 0 stayed where the potentials put them, and those tagged 2 moved as one body. The undoped stacks' and crystalline oxides' values were calculated beforehand in the DFT code, with the same PAW files. A threshold shift is the vacuum step of a blank, which is the same stack with a layer of HfO₂, less this stack's.", "check_against_measurements": "This method missed its check: for six elements, differences between mean shifts were 0.32 V off, where 0.25 was allowed and predicting no change gives 0.44. That supports a large change's direction, and not its size. The other quantities are unchecked. Measured with Y alone, in other stacks: −0.14 V for 0.1 nm of its oxide, and −0.22 V for 0.7 nm (Zheng et al., IEEE Transactions on Electron Devices, 2022).", "limits": "There is no silicon channel, gate metal or fixed charge, and the layer was put at the interface by hand. The potentials have no explicit long-range electrostatics. PET-MAD's energies favour large dipoles more than r²SCAN's do, so it probably exaggerates differences between layers. The slab's free faces can set its gap. The melt's height is fixed by an assumed volume for each oxide, which the added thickness mostly repeats.", "note": "This is one small glass. Its step scatters from glass to glass by 0.6 to 1.2 V, depending on the layer, so only the mean of many is a prediction. A state's shares are as the DFT code divides it among the atoms, and another division would give other shares.", "zero_of_the_shifts": "The blank only adds HfO₂ to HfO₂, which should shift nothing, yet its vacuum step lies 0.26 ± 0.05 V from that of the stack with no layer, for an unknown cause. So the zero of these shifts is unsure by about that much, and those from the blank were mostly more negative than the measured ones.", "threshold_shift_of_all_cells_V": {"mean": -0.47, "standard_error": 0.073, "cells": 127, "mean_from_the_stack_with_no_layer": -0.209}, "r2SCAN": {"vacuum_step_hafnia_less_silica_eV": -1.163, "slab_gap_eV": 4.476, "highest_filled_state_shares": {"O": 0.95, "Si": 0.0, "Hf": 0.04, "Y": 0.0, "La": 0.0}, "lowest_empty_state_shares": {"O": 0.41, "Si": 0.0, "Hf": 0.54, "Y": 0.01, "La": 0.05}, "threshold_shift_V": -0.54, "largest_force_left_eV_per_angstrom": 1.082, "dopants": {"La": {"effective_coordination_number": 5.46, "oxygen_bond_angstrom": 2.431, "share_of_its_oxygens_on_Si": 0.29, "share_of_its_oxygens_on_Hf": 0.76}, "Y": {"effective_coordination_number": 5.13, "oxygen_bond_angstrom": 2.268, "share_of_its_oxygens_on_Si": 0.39, "share_of_its_oxygens_on_Hf": 0.61}}, "Si_O_Si_bridges": 43, "oxygens_on_one_Si": 10, "O_O_bonds": 0}, "structure_from_the_learned_potentials": {"cell_angstrom": [10.5, 10.5, 29.0], "elements": "O O O O O Si Si Si Si O Si Si O O O O O O O O Si Si O O Si Si O O O O Si O O Si Si O O Si O O Si Si Si Si O Si O O O O O O Si Si O O O Si O O O O O Si O O O O O Si O O Hf O Hf Hf Hf Hf O O O O O O O O O O O Hf O O O O O O O O O O O O O O Hf Hf Hf O O O O O Hf Hf Hf O O O O O Hf Hf Hf Hf Hf Hf O Hf O Hf Hf O O O O O Hf Hf O O Hf O O O Y La La Y O O O O O La O O Y Y La O O O O O", "tags": "01101001111001001110010101100011110000111111101110000111000000000011100122111121112121122122212112121221121221212121121212212222112211112122211211111111111111111111", "positions_angstrom": [[1.5, 6.109, 8.468], [7.918, 0.579, 11.631], [10.254, 1.688, 11.872], [9.453, 1.032, 5.141], [0.603, 7.076, 12.01], [4.208, 8.184, 6.146], [9.647, 2.476, 5.936], [10.392, 6.173, 13.125], [0.819, 8.531, 11.38], [4.038, 9.421, 10.773], [7.244, 3.974, 9.379], [3.072, 6.487, 8.334], [7.533, 4.379, 7.837], [9.73, 4.954, 12.218], [8.498, 3.562, 5.522], [2.8, 2.696, 7.46], [2.24, 1.674, 9.762], [0.888, 3.95, 10.449], [4.562, 5.35, 12.109], [9.347, 2.106, 7.499], [7.524, 4.675, 6.25], [9.982, 4.75, 10.605], [7.769, 8.031, 7.579], [6.787, 2.796, 12.436], [6.704, 9.218, 7.609], [0.264, 7.055, 8.826], [1.206, 7.544, 15.486], [3.265, 4.152, 5.375], [8.193, 6.123, 5.866], [9.105, 8.671, 5.339], [2.252, 3.035, 10.708], [5.842, 3.911, 14.628], [9.412, 0.519, 9.586], [6.832, 1.712, 11.213], [9.963, 10.041, 5.652], [0.976, 9.902, 5.133], [5.645, 8.907, 6.424], [2.952, 1.328, 8.324], [5.487, 0.835, 11.04], [2.432, 2.735, 12.296], [4.5, 5.149, 10.517], [3.73, 9.266, 12.37], [9.49, 0.483, 11.196], [6.942, 2.783, 14.108], [9.841, 6.148, 9.786], [2.338, 2.895, 5.903], [10.109, 9.556, 11.681], [3.78, 6.453, 9.813], [6.027, 4.894, 9.942], [3.351, 7.867, 7.499], [0.69, 3.065, 5.771], [9.98, 10.101, 7.274], [4.397, 5.188, 6.014], [5.002, 10.33, 9.836], [5.983, 9.274, 9.087], [3.562, 3.856, 10.19], [5.934, 4.643, 5.81], [2.359, 10.478, 5.748], [3.961, 5.355, 7.582], [3.424, 9.337, 5.326], [2.252, 0.192, 7.38], [2.692, 1.472, 5.153], [4.458, 0.77, 8.588], [8.807, 7.499, 6.472], [10.143, 7.243, 7.336], [4.354, 6.725, 5.399], [0.825, 8.309, 9.74], [8.663, 3.991, 10.144], [6.894, 2.416, 9.741], [9.003, 0.622, 8.056], [7.481, 0.161, 7.626], [4.695, 8.184, 13.18], [3.882, 4.996, 23.439], [5.032, 3.245, 23.863], [7.948, 8.452, 19.716], [7.916, 5.102, 19.745], [2.482, 8.667, 19.728], [2.113, 2.413, 16.513], [10.282, 3.254, 23.867], [0.574, 3.668, 16.146], [10.106, 9.777, 16.059], [4.409, 5.077, 18.907], [2.59, 3.252, 23.814], [0.955, 5.3, 13.98], [5.353, 4.996, 22.05], [1.472, 3.278, 20.268], [9.21, 6.851, 20.02], [5.352, 8.498, 22.047], [10.279, 10.253, 23.862], [7.729, 1.354, 19.609], [7.837, 10.252, 23.813], [7.879, 8.501, 21.856], [5.353, 1.499, 22.044], [7.233, 8.125, 15.368], [2.587, 10.249, 23.81], [9.035, 10.204, 19.729], [9.688, 4.705, 18.874], [2.631, 1.504, 21.855], [1.221, 10.301, 20.227], [2.63, 8.503, 21.85], [7.124, 4.835, 17.818], [5.029, 10.248, 23.86], [5.027, 6.746, 23.862], [6.677, 6.724, 20.119], [9.213, 7.909, 15.74], [1.218, 10.254, 22.337], [2.248, 1.483, 19.68], [7.88, 5.0, 21.858], [10.278, 6.75, 23.863], [8.403, 3.081, 14.749], [7.836, 6.754, 23.813], [6.688, 8.646, 18.155], [6.471, 3.248, 22.338], [10.184, 10.263, 18.036], [1.221, 3.254, 22.339], [6.54, 10.195, 20.207], [1.615, 6.737, 20.114], [7.882, 1.504, 21.856], [6.243, 1.29, 18.181], [7.839, 3.252, 23.814], [2.591, 4.866, 19.536], [3.88, 8.497, 23.436], [9.13, 8.501, 23.441], [10.493, 6.672, 18.477], [6.467, 6.748, 22.338], [9.133, 5.0, 23.442], [2.586, 6.753, 23.806], [3.885, 1.498, 23.438], [1.39, 0.925, 17.81], [1.938, 5.643, 15.756], [6.468, 10.249, 22.337], [0.102, 8.503, 22.051], [9.076, 1.662, 18.087], [7.058, 3.237, 20.146], [4.594, 9.451, 16.496], [4.169, 8.16, 18.923], [9.134, 1.503, 23.442], [5.242, 10.006, 18.361], [0.103, 1.507, 22.051], [2.631, 4.998, 21.853], [1.216, 6.752, 22.334], [1.746, 5.579, 17.822], [3.005, 3.891, 15.311], [0.102, 5.002, 22.049], [3.908, 2.193, 13.975], [5.447, 6.764, 17.642], [5.24, 3.233, 17.368], [9.091, 3.859, 16.918], [1.235, 8.634, 18.162], [2.114, 9.018, 12.259], [3.926, 10.492, 13.454], [1.71, 1.34, 14.856], [3.052, 2.939, 18.382], [2.127, 9.515, 15.693], [3.876, 6.374, 15.664], [4.001, 1.679, 16.172], [5.149, 6.062, 13.928], [5.801, 9.691, 14.722], [0.289, 2.895, 13.637], [6.273, 1.343, 14.505], [9.664, 6.138, 16.656], [3.678, 0.099, 19.49], [9.227, 8.317, 17.958], [9.32, 7.012, 13.944]]}, "structure_after_r2SCAN": {"cell_angstrom": [10.5, 10.5, 29.0], "elements": "O O O O O Si Si Si Si O Si Si O O O O O O O O Si Si O O Si Si O O O O Si O O Si Si O O Si O O Si Si Si Si O Si O O O O O O Si Si O O O Si O O O O O Si O O O O O Si O O Hf O Hf Hf Hf Hf O O O O O O O O O O O Hf O O O O O O O O O O O O O O Hf Hf Hf O O O O O Hf Hf Hf O O O O O Hf Hf Hf Hf Hf Hf O Hf O Hf Hf O O O O O Hf Hf O O Hf O O O Y La La Y O O O O O La O O Y Y La O O O O O", "tags": "01101001111001001110010101100011110000111111101110000111000000000011100122111121112121122122212112121221121221212121121212212222112211112122211211111111111111111111", "positions_angstrom": [[1.5, 6.109, 8.468], [7.978, 0.94, 11.747], [10.46, 1.465, 11.776], [9.453, 1.032, 5.141], [0.428, 7.031, 11.936], [4.208, 8.184, 6.146], [9.647, 2.476, 5.936], [10.103, 6.139, 12.971], [0.537, 8.503, 11.324], [3.743, 9.509, 10.569], [7.128, 3.92, 9.331], [3.072, 6.487, 8.334], [7.533, 4.379, 7.837], [9.495, 4.922, 12.03], [8.498, 3.562, 5.522], [2.8, 2.696, 7.46], [2.231, 1.683, 9.749], [0.759, 3.9, 10.312], [4.562, 5.37, 12.059], [9.347, 2.106, 7.499], [7.524, 4.675, 6.25], [9.849, 4.668, 10.451], [7.769, 8.031, 7.579], [6.324, 2.797, 12.314], [6.704, 9.218, 7.609], [0.222, 7.003, 8.802], [0.897, 7.523, 15.147], [3.265, 4.152, 5.375], [8.193, 6.123, 5.866], [9.105, 8.671, 5.339], [2.157, 3.069, 10.653], [5.394, 3.911, 14.53], [9.273, 0.49, 9.598], [6.684, 1.712, 11.165], [9.963, 10.041, 5.652], [0.976, 9.902, 5.133], [5.645, 8.907, 6.424], [2.952, 1.328, 8.324], [5.592, 0.554, 11.026], [2.274, 2.881, 12.247], [4.453, 5.161, 10.489], [3.421, 9.333, 12.154], [9.432, 0.471, 11.194], [6.465, 2.795, 13.975], [9.725, 6.053, 9.637], [2.338, 2.895, 5.903], [9.769, 9.448, 11.648], [3.771, 6.492, 9.802], [5.96, 4.891, 9.874], [3.351, 7.867, 7.499], [0.69, 3.065, 5.771], [9.98, 10.101, 7.274], [4.397, 5.188, 6.014], [4.946, 10.25, 9.771], [5.92, 9.184, 9.047], [3.461, 3.912, 10.141], [5.934, 4.643, 5.81], [2.359, 10.478, 5.748], [3.961, 5.355, 7.582], [3.424, 9.337, 5.326], [2.252, 0.192, 7.38], [2.692, 1.472, 5.153], [4.458, 0.77, 8.588], [8.807, 7.499, 6.472], [10.143, 7.243, 7.336], [4.354, 6.725, 5.399], [0.636, 8.296, 9.708], [8.568, 3.808, 10.061], [6.669, 2.388, 9.681], [9.003, 0.622, 8.056], [7.481, 0.161, 7.626], [4.369, 8.252, 12.935], [3.041, 5.209, 23.062], [4.191, 3.458, 23.487], [7.09, 8.717, 19.303], [7.147, 5.335, 19.374], [1.681, 8.891, 19.354], [1.534, 2.413, 16.355], [9.441, 3.468, 23.491], [-0.007, 3.596, 15.887], [9.356, 9.792, 15.57], [3.63, 5.322, 18.608], [1.749, 3.466, 23.438], [0.595, 5.207, 13.846], [4.512, 5.21, 21.673], [0.602, 3.48, 19.907], [8.395, 7.101, 19.644], [4.511, 8.711, 21.671], [9.438, 10.467, 23.486], [6.981, 1.542, 19.25], [6.996, 10.465, 23.437], [7.038, 8.715, 21.479], [4.512, 1.713, 21.668], [6.524, 7.818, 14.942], [1.746, 10.463, 23.434], [8.278, 10.365, 19.279], [8.943, 4.901, 18.59], [1.79, 1.718, 21.479], [0.422, 10.466, 19.898], [1.789, 8.717, 21.474], [6.427, 5.102, 17.448], [4.188, 10.462, 23.484], [4.186, 6.96, 23.486], [5.861, 6.979, 19.697], [8.501, 7.904, 15.384], [0.377, 10.468, 21.961], [1.407, 1.666, 19.393], [7.04, 5.214, 21.482], [9.437, 6.964, 23.487], [7.953, 3.106, 14.513], [6.994, 6.968, 23.437], [5.905, 9.108, 17.677], [5.63, 3.462, 21.962], [9.367, 10.385, 17.542], [0.38, 3.468, 21.963], [5.762, 10.433, 19.848], [0.814, 6.941, 19.749], [7.041, 1.717, 21.48], [5.556, 1.547, 17.84], [6.998, 3.465, 23.438], [1.818, 5.038, 19.226], [3.039, 8.711, 23.06], [8.289, 8.715, 23.065], [9.737, 6.873, 18.161], [5.626, 6.962, 21.962], [8.292, 5.214, 23.066], [1.745, 6.967, 23.43], [3.044, 1.711, 23.062], [0.558, 1.056, 17.531], [1.588, 5.698, 15.547], [5.628, 10.463, 21.961], [-0.739, 8.717, 21.675], [8.328, 1.835, 17.68], [6.262, 3.458, 19.741], [3.902, 9.329, 15.966], [3.334, 8.502, 18.443], [8.293, 1.717, 23.066], [4.316, 10.421, 17.754], [-0.738, 1.72, 21.675], [1.79, 5.212, 21.477], [0.375, 6.966, 21.958], [1.017, 5.732, 17.5], [2.669, 3.819, 15.394], [-0.74, 5.216, 21.673], [3.486, 2.216, 13.916], [4.731, 7.092, 17.361], [4.565, 3.543, 17.193], [8.509, 3.955, 16.65], [0.385, 8.793, 17.816], [1.811, 9.076, 12.153], [3.596, 10.579, 13.206], [1.336, 1.432, 14.593], [2.328, 3.11, 18.189], [1.601, 9.573, 15.207], [3.526, 6.302, 15.385], [3.402, 1.381, 16.341], [5.063, 6.239, 13.835], [5.337, 9.702, 14.444], [-0.213, 2.842, 13.459], [5.79, 1.368, 14.393], [9.057, 6.229, 16.309], [2.87, 0.337, 19.126], [8.381, 8.421, 17.508], [8.94, 6.98, 13.649]]}, "run_times": ["melt and quench of 2 cells with the learned potential PET-MAD, 64 runs (164 atoms): 2,555 to 6,030 s each on 4 vCPUs (AMD EPYC, Intel Xeon).", "r²SCAN relaxation, 128 runs (164 atoms): 91 to 1,056 s each on 16 vCPUs (AMD EPYC, Intel Xeon).", "HSE06 single point, 4 runs (164 atoms): 394 to 1,043 s each on 16 vCPUs (AMD EPYC, Intel Xeon)."]}